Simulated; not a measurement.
{"material": "La in Cu", "family": "solutes and stacking faults in copper", "design": {"metal": "Cu", "solute": "La"}, "subject": "A solute's effect on the intrinsic stacking fault of an fcc metal", "method": "The DFT code: r²SCAN with PAW at 420 eV and Gaussian smearing of 0.2 eV, extrapolated to none. Periodic stacks of six close-packed layers of four atoms, with and without an intrinsic fault, have their atoms relaxed in a fixed cell, on a mesh of 15×15×5 k-points, or 17×17×6 in Cu. A solute's volume comes from the stress in a cube of 108 atoms, which the learned potential PET-OMat relaxes first. It has 6×6×6 k-points, or 3×3×3 where a solute off centre leaves too little symmetry, which moved three solutes' volumes by 0.3 to 0.8 Å³. Solutes from Ti to Co, Nb to Ru and Ta to Os are given a starting spin. If PET-OMat finds that a rattle lowers any stack with the solute, all four start from its rattled minima. Those stacks, and the ones with spin in Ag or Au, have 11×11×4 k-points, or 13×13×5 in Cu. Those with Fe or Co have 9×9×3, which moved their unrelaxed slopes by under 0.2 mJ/m². They are also relaxed from four random fillings of that atom's d shell, and the lowest state counts.", "check_against_measurements": {"summary": "Six pure metals' faults were compared with the medians of electron microscopy's values (among them Cockayne 1971, Stobbs 1971, Jenkins 1972, Carter 1977, Mills 1989 and Balk 2001), and the ratio between two of them was about 30% off. Five solutes' slopes were 1.6 mJ/m² off for each at.%, against 2.7 for predicting no change: Sn in Ag (Ruff 1967), and in Cu, where ours were all steeper, Al (Carter 1977 and others), Mn (Phil. Mag. A 56, 161, 1987), Zn (Howie 1961) and Ge (J. Phys. Soc. Japan 18 Suppl. II, 118, 1963), the last two being single alloys of 8 to 10 at.% that we set against other studies' pure Cu. A sixth, Mg in Al (Kritzinger 1967), whose measured change is within its own error, was missed by 36. Those slopes took the pure metal as the zero. After tests in thicker stacks the third layer replaced it, and the same five are then 0.95 mJ/m² off, which is no fresh test. Differences between solutes were tested only within Cu, while nothing checks a solute in Au or the added volume.", "properties": {"slope of the stacking-fault energy": {"bar": "missed, with an error of 1.6 mJ/m² on five solutes in Cu and Ag, which is just at the bar and beats the 2.7 of predicting no change, though counting an imprecise measurement in Al would make both about 15, and the slope's zero has since been changed", "least_change_taken_as_resolved": "2.4 mJ/m² per at.%"}}}, "limits": "All is at 0 K. The solute takes the place of a metal atom and lies at random, so it doesn't gather at the fault, and whether it would dissolve or precipitate isn't tested. Each solute has six images of itself two bond lengths away in its layer, with their spins parallel. The third layer is the slope's zero, which leaves out whatever the solute does from afar, as by swelling the lattice. For six solutes in Cu, five of them picked since their third layer lay far from the pure metal's value, stacks of twelve layers gave slopes within 1.0 mJ/m² of these with their own farthest layer as the zero, and within 2.6 with the pure metal as the zero. All four slopes that were checked in Cu were 0.4 to 1.2 mJ/m² too negative, so the sign of a slope smaller than that is unsure. Lower states are sought only in the stacks with Fe or Co, from four other starts, which may miss one. Any other cell with spin starts from one state.", "values": [{"property": "volume that one dissolved atom adds", "value": 22.437, "unit": "Å³"}, {"property": "stacking-fault energy of the pure metal", "value": 51.074, "unit": "mJ/m²"}, {"property": "slope of the stacking-fault energy", "value": -7.967, "unit": "mJ/m² per at.%"}], "report": "Cu is fcc here, with a = 3.577 Å and a bulk modulus of 163 GPa.\nIn the grain, La (in place of one Cu, 12 neighbours at 2.72 Å and the next at 3.57) changes the volume by +22.44 Å³, or +196% of one Cu atom's. The learned potential PET-OMat relaxed that cell, and r²SCAN relaxed it further.\nAt 0 K, the intrinsic stacking fault of pure Cu costs 51.1 mJ/m². With La as a quarter of the first, second or third layer from the fault, it costs -17.1, -4.0 or 39.2. In so thin a stack the solute's images can shift all three alike, so the third is taken as the zero. A random solution has the first two's differences from it on both sides of the fault, so each at.% changes the fault's energy by -7.97 mJ/m².", "cells": [{"cell": "clean grain", "dft_version": "0.2.0", "k_mesh": [6, 6, 6], "energy_eV": -716173.368090774, "stress_GPa": [[-0.0239, 0.0, -0.0], [0.0, -0.0239, -0.0], [-0.0, -0.0, -0.0239]], "total_site_moment_bohr_magnetons": 0.0, "start_made_by": "the ideal lattice", "start_angstrom": {"symbols": ["Cu", "Cu", "Cu", "Cu", "Cu", "Cu", "Cu", "Cu", "Cu", "Cu", "Cu", "Cu", "Cu", "Cu", "Cu", "Cu", "Cu", "Cu", "Cu", "Cu", "Cu", "Cu", "Cu", "Cu", "Cu", "Cu", "Cu", "Cu", "Cu", "Cu", "Cu", "Cu", "Cu", "Cu", "Cu", "Cu", "Cu", "Cu", "Cu", "Cu", "Cu", "Cu", "Cu", "Cu", "Cu", "Cu", "Cu", "Cu", "Cu", "Cu", "Cu", "Cu", "Cu", "Cu", "Cu", "Cu", "Cu", "Cu", "Cu", "Cu", "Cu", "Cu", "Cu", "Cu", "Cu", "Cu", "Cu", "Cu", "Cu", "Cu", "Cu", "Cu", "Cu", "Cu", "Cu", "Cu", "Cu", "Cu", "Cu", "Cu", "Cu", "Cu", "Cu", "Cu", "Cu", "Cu", "Cu", "Cu", "Cu", "Cu", "Cu", "Cu", "Cu", "Cu", "Cu", "Cu", "Cu", "Cu", "Cu", "Cu", "Cu", "Cu", "Cu", "Cu", "Cu", "Cu", "Cu", "Cu"], "cell": [[10.7304, 0.0, 0.0], [0.0, 10.7304, 0.0], [0.0, 0.0, 10.7304]], "positions": [[0.0, 0.0, 0.0], [0.0, 1.7884, 1.7884], [1.7884, 0.0, 1.7884], [1.7884, 1.7884, 0.0], [0.0, 0.0, 3.5768], [0.0, 1.7884, 5.3652], [1.7884, 0.0, 5.3652], [1.7884, 1.7884, 3.5768], [0.0, 0.0, 7.1536], [0.0, 1.7884, 8.942], [1.7884, 0.0, 8.942], [1.7884, 1.7884, 7.1536], [0.0, 3.5768, 0.0], [0.0, 5.3652, 1.7884], [1.7884, 3.5768, 1.7884], [1.7884, 5.3652, 0.0], [0.0, 3.5768, 3.5768], [0.0, 5.3652, 5.3652], [1.7884, 3.5768, 5.3652], [1.7884, 5.3652, 3.5768], [0.0, 3.5768, 7.1536], [0.0, 5.3652, 8.942], [1.7884, 3.5768, 8.942], [1.7884, 5.3652, 7.1536], [0.0, 7.1536, 0.0], [0.0, 8.942, 1.7884], [1.7884, 7.1536, 1.7884], [1.7884, 8.942, 0.0], [0.0, 7.1536, 3.5768], [0.0, 8.942, 5.3652], [1.7884, 7.1536, 5.3652], [1.7884, 8.942, 3.5768], [0.0, 7.1536, 7.1536], [0.0, 8.942, 8.942], [1.7884, 7.1536, 8.942], [1.7884, 8.942, 7.1536], [3.5768, 0.0, 0.0], [3.5768, 1.7884, 1.7884], [5.3652, 0.0, 1.7884], [5.3652, 1.7884, 0.0], [3.5768, 0.0, 3.5768], [3.5768, 1.7884, 5.3652], [5.3652, 0.0, 5.3652], [5.3652, 1.7884, 3.5768], [3.5768, 0.0, 7.1536], [3.5768, 1.7884, 8.942], [5.3652, 0.0, 8.942], [5.3652, 1.7884, 7.1536], [3.5768, 3.5768, 0.0], [3.5768, 5.3652, 1.7884], [5.3652, 3.5768, 1.7884], [5.3652, 5.3652, 0.0], [3.5768, 3.5768, 3.5768], [3.5768, 5.3652, 5.3652], [5.3652, 3.5768, 5.3652], [5.3652, 5.3652, 3.5768], [3.5768, 3.5768, 7.1536], [3.5768, 5.3652, 8.942], [5.3652, 3.5768, 8.942], [5.3652, 5.3652, 7.1536], [3.5768, 7.1536, 0.0], [3.5768, 8.942, 1.7884], [5.3652, 7.1536, 1.7884], [5.3652, 8.942, 0.0], [3.5768, 7.1536, 3.5768], [3.5768, 8.942, 5.3652], [5.3652, 7.1536, 5.3652], [5.3652, 8.942, 3.5768], [3.5768, 7.1536, 7.1536], [3.5768, 8.942, 8.942], [5.3652, 7.1536, 8.942], [5.3652, 8.942, 7.1536], [7.1536, 0.0, 0.0], [7.1536, 1.7884, 1.7884], [8.942, 0.0, 1.7884], [8.942, 1.7884, 0.0], [7.1536, 0.0, 3.5768], [7.1536, 1.7884, 5.3652], [8.942, 0.0, 5.3652], [8.942, 1.7884, 3.5768], [7.1536, 0.0, 7.1536], [7.1536, 1.7884, 8.942], [8.942, 0.0, 8.942], [8.942, 1.7884, 7.1536], [7.1536, 3.5768, 0.0], [7.1536, 5.3652, 1.7884], [8.942, 3.5768, 1.7884], [8.942, 5.3652, 0.0], [7.1536, 3.5768, 3.5768], [7.1536, 5.3652, 5.3652], [8.942, 3.5768, 5.3652], [8.942, 5.3652, 3.5768], [7.1536, 3.5768, 7.1536], [7.1536, 5.3652, 8.942], [8.942, 3.5768, 8.942], [8.942, 5.3652, 7.1536], [7.1536, 7.1536, 0.0], [7.1536, 8.942, 1.7884], [8.942, 7.1536, 1.7884], [8.942, 8.942, 0.0], [7.1536, 7.1536, 3.5768], [7.1536, 8.942, 5.3652], [8.942, 7.1536, 5.3652], [8.942, 8.942, 3.5768], [7.1536, 7.1536, 7.1536], [7.1536, 8.942, 8.942], [8.942, 7.1536, 8.942], [8.942, 8.942, 7.1536]]}, "relaxed_by_dft_angstrom": {"symbols": ["Cu", "Cu", "Cu", "Cu", "Cu", "Cu", "Cu", "Cu", "Cu", "Cu", "Cu", "Cu", "Cu", "Cu", "Cu", "Cu", "Cu", "Cu", "Cu", "Cu", "Cu", "Cu", "Cu", "Cu", "Cu", "Cu", "Cu", "Cu", "Cu", "Cu", "Cu", "Cu", "Cu", "Cu", "Cu", "Cu", "Cu", "Cu", "Cu", "Cu", "Cu", "Cu", "Cu", "Cu", "Cu", "Cu", "Cu", "Cu", "Cu", "Cu", "Cu", "Cu", "Cu", "Cu", "Cu", "Cu", "Cu", "Cu", "Cu", "Cu", "Cu", "Cu", "Cu", "Cu", "Cu", "Cu", "Cu", "Cu", "Cu", "Cu", "Cu", "Cu", "Cu", "Cu", "Cu", "Cu", "Cu", "Cu", "Cu", "Cu", "Cu", "Cu", "Cu", "Cu", "Cu", "Cu", "Cu", "Cu", "Cu", "Cu", "Cu", "Cu", "Cu", "Cu", "Cu", "Cu", "Cu", "Cu", "Cu", "Cu", "Cu", "Cu", "Cu", "Cu", "Cu", "Cu", "Cu", "Cu"], "cell": [[10.7304, 0.0, 0.0], [0.0, 10.7304, 0.0], [0.0, 0.0, 10.7304]], "positions": [[-0.0, -0.0, -0.0], [-0.0, 1.7884, 1.7884], [1.7884, -0.0, 1.7884], [1.7884, 1.7884, -0.0], [-0.0, -0.0, 3.5768], [-0.0, 1.7884, 5.3652], [1.7884, -0.0, 5.3652], [1.7884, 1.7884, 3.5768], [-0.0, -0.0, 7.1536], [-0.0, 1.7884, 8.942], [1.7884, -0.0, 8.942], [1.7884, 1.7884, 7.1536], [-0.0, 3.5768, -0.0], [-0.0, 5.3652, 1.7884], [1.7884, 3.5768, 1.7884], [1.7884, 5.3652, -0.0], [-0.0, 3.5768, 3.5768], [-0.0, 5.3652, 5.3652], [1.7884, 3.5768, 5.3652], [1.7884, 5.3652, 3.5768], [-0.0, 3.5768, 7.1536], [-0.0, 5.3652, 8.942], [1.7884, 3.5768, 8.942], [1.7884, 5.3652, 7.1536], [-0.0, 7.1536, -0.0], [-0.0, 8.942, 1.7884], [1.7884, 7.1536, 1.7884], [1.7884, 8.942, -0.0], [-0.0, 7.1536, 3.5768], [-0.0, 8.942, 5.3652], [1.7884, 7.1536, 5.3652], [1.7884, 8.942, 3.5768], [-0.0, 7.1536, 7.1536], [-0.0, 8.942, 8.942], [1.7884, 7.1536, 8.942], [1.7884, 8.942, 7.1536], [3.5768, -0.0, -0.0], [3.5768, 1.7884, 1.7884], [5.3652, -0.0, 1.7884], [5.3652, 1.7884, -0.0], [3.5768, -0.0, 3.5768], [3.5768, 1.7884, 5.3652], [5.3652, -0.0, 5.3652], [5.3652, 1.7884, 3.5768], [3.5768, -0.0, 7.1536], [3.5768, 1.7884, 8.942], [5.3652, -0.0, 8.942], [5.3652, 1.7884, 7.1536], [3.5768, 3.5768, -0.0], [3.5768, 5.3652, 1.7884], [5.3652, 3.5768, 1.7884], [5.3652, 5.3652, -0.0], [3.5768, 3.5768, 3.5768], [3.5768, 5.3652, 5.3652], [5.3652, 3.5768, 5.3652], [5.3652, 5.3652, 3.5768], [3.5768, 3.5768, 7.1536], [3.5768, 5.3652, 8.942], [5.3652, 3.5768, 8.942], [5.3652, 5.3652, 7.1536], [3.5768, 7.1536, -0.0], [3.5768, 8.942, 1.7884], [5.3652, 7.1536, 1.7884], [5.3652, 8.942, -0.0], [3.5768, 7.1536, 3.5768], [3.5768, 8.942, 5.3652], [5.3652, 7.1536, 5.3652], [5.3652, 8.942, 3.5768], [3.5768, 7.1536, 7.1536], [3.5768, 8.942, 8.942], [5.3652, 7.1536, 8.942], [5.3652, 8.942, 7.1536], [7.1536, -0.0, -0.0], [7.1536, 1.7884, 1.7884], [8.942, -0.0, 1.7884], [8.942, 1.7884, -0.0], [7.1536, -0.0, 3.5768], [7.1536, 1.7884, 5.3652], [8.942, -0.0, 5.3652], [8.942, 1.7884, 3.5768], [7.1536, -0.0, 7.1536], [7.1536, 1.7884, 8.942], [8.942, -0.0, 8.942], [8.942, 1.7884, 7.1536], [7.1536, 3.5768, -0.0], [7.1536, 5.3652, 1.7884], [8.942, 3.5768, 1.7884], [8.942, 5.3652, -0.0], [7.1536, 3.5768, 3.5768], [7.1536, 5.3652, 5.3652], [8.942, 3.5768, 5.3652], [8.942, 5.3652, 3.5768], [7.1536, 3.5768, 7.1536], [7.1536, 5.3652, 8.942], [8.942, 3.5768, 8.942], [8.942, 5.3652, 7.1536], [7.1536, 7.1536, -0.0], [7.1536, 8.942, 1.7884], [8.942, 7.1536, 1.7884], [8.942, 8.942, -0.0], [7.1536, 7.1536, 3.5768], [7.1536, 8.942, 5.3652], [8.942, 7.1536, 5.3652], [8.942, 8.942, 3.5768], [7.1536, 7.1536, 7.1536], [7.1536, 8.942, 8.942], [8.942, 7.1536, 8.942], [8.942, 8.942, 7.1536]]}}, {"cell": "grain with one La", "site": "in place of one Cu, 12 neighbours at 2.72 Å and the next at 3.57", "energy_from_the_grain_eV": 0.0, "k_mesh": [6, 6, 6], "energy_eV": -715804.6992654821, "stress_GPa": [[-2.9876, -0.0, -0.0], [-0.0, -2.9876, -0.0], [-0.0, -0.0, -2.9876]], "total_site_moment_bohr_magnetons": 0.0, "start_made_by": "relaxation in the learned potential PET-OMat", "start_angstrom": {"symbols": ["La", "Cu", "Cu", "Cu", "Cu", "Cu", "Cu", "Cu", "Cu", "Cu", "Cu", "Cu", "Cu", "Cu", "Cu", "Cu", "Cu", "Cu", "Cu", "Cu", "Cu", "Cu", "Cu", "Cu", "Cu", "Cu", "Cu", "Cu", "Cu", "Cu", "Cu", "Cu", "Cu", "Cu", "Cu", "Cu", "Cu", "Cu", "Cu", "Cu", "Cu", "Cu", "Cu", "Cu", "Cu", "Cu", "Cu", "Cu", "Cu", "Cu", "Cu", "Cu", "Cu", "Cu", "Cu", "Cu", "Cu", "Cu", "Cu", "Cu", "Cu", "Cu", "Cu", "Cu", "Cu", "Cu", "Cu", "Cu", "Cu", "Cu", "Cu", "Cu", "Cu", "Cu", "Cu", "Cu", "Cu", "Cu", "Cu", "Cu", "Cu", "Cu", "Cu", "Cu", "Cu", "Cu", "Cu", "Cu", "Cu", "Cu", "Cu", "Cu", "Cu", "Cu", "Cu", "Cu", "Cu", "Cu", "Cu", "Cu", "Cu", "Cu", "Cu", "Cu", "Cu", "Cu", "Cu", "Cu"], "cell": [[10.7304, 0.0, 0.0], [0.0, 10.7304, 0.0], [0.0, 0.0, 10.7304]], "positions": [[0.001141, 0.002503, 0.005775], [0.001141, 1.920675, 1.923947], [1.919314, 0.002503, 1.923947], [1.919314, 1.920675, 0.005775], [0.001141, 0.002503, 3.56887], [0.001141, 1.790418, 5.370975], [1.789056, 0.002503, 5.370975], [1.809094, 1.810456, 3.613116], [0.001141, 0.002503, 7.17308], [0.001141, 1.920675, 8.818003], [1.919314, 0.002503, 8.818003], [1.809094, 1.810456, 7.128834], [0.001141, 3.565598, 0.005775], [0.001141, 5.367703, 1.79369], [1.809094, 3.609844, 1.813728], [1.789056, 5.367703, 0.005775], [0.001141, 3.633177, 3.636449], [0.001141, 5.367703, 5.370975], [1.803841, 3.589603, 5.370975], [1.803841, 5.367703, 3.592875], [0.001141, 3.633177, 7.105501], [0.001141, 5.367703, 8.94826], [1.809094, 3.609844, 8.928223], [1.803841, 5.367703, 7.149075], [0.001141, 7.169808, 0.005775], [0.001141, 8.814731, 1.923947], [1.809094, 7.125562, 1.813728], [1.919314, 8.814731, 0.005775], [0.001141, 7.102229, 3.636449], [0.001141, 8.944988, 5.370975], [1.803841, 7.145803, 5.370975], [1.809094, 8.924951, 3.613116], [0.001141, 7.102229, 7.105501], [0.001141, 8.814731, 8.818003], [1.809094, 7.125562, 8.928223], [1.809094, 8.924951, 7.128834], [3.564236, 0.002503, 0.005775], [3.608482, 1.810456, 1.813728], [5.366341, 0.002503, 1.79369], [5.366341, 1.790418, 0.005775], [3.631815, 0.002503, 3.636449], [3.588241, 1.805202, 5.370975], [5.366341, 0.002503, 5.370975], [5.366341, 1.805202, 3.592875], [3.631815, 0.002503, 7.105501], [3.608482, 1.810456, 8.928223], [5.366341, 0.002503, 8.94826], [5.366341, 1.805202, 7.149075], [3.631815, 3.633177, 0.005775], [3.588241, 5.367703, 1.808474], [5.366341, 3.589603, 1.808474], [5.366341, 5.367703, 0.005775], [3.587962, 3.589323, 3.592595], [3.587318, 5.367703, 5.370975], [5.366341, 3.58868, 5.370975], [5.366341, 5.367703, 3.591952], [3.587962, 3.589323, 7.149355], [3.588241, 5.367703, 8.933476], [5.366341, 3.589603, 8.933476], [5.366341, 5.367703, 7.149998], [3.631815, 7.102229, 0.005775], [3.608482, 8.924951, 1.813728], [5.366341, 7.145803, 1.808474], [5.366341, 8.944988, 0.005775], [3.587962, 7.146083, 3.592595], [3.588241, 8.930204, 5.370975], [5.366341, 7.146726, 5.370975], [5.366341, 8.930204, 3.592875], [3.587962, 7.146083, 7.149355], [3.608482, 8.924951, 8.928223], [5.366341, 7.145803, 8.933476], [5.366341, 8.930204, 7.149075], [7.168447, 0.002503, 0.005775], [7.1242, 1.810456, 1.813728], [8.813369, 0.002503, 1.923947], [8.813369, 1.920675, 0.005775], [7.100868, 0.002503, 3.636449], [7.144442, 1.805202, 5.370975], [8.943626, 0.002503, 5.370975], [8.923589, 1.810456, 3.613116], [7.100868, 0.002503, 7.105501], [7.1242, 1.810456, 8.928223], [8.813369, 0.002503, 8.818003], [8.923589, 1.810456, 7.128834], [7.100868, 3.633177, 0.005775], [7.144442, 5.367703, 1.808474], [8.923589, 3.609844, 1.813728], [8.943626, 5.367703, 0.005775], [7.144721, 3.589323, 3.592595], [7.145365, 5.367703, 5.370975], [8.928842, 3.589603, 5.370975], [8.928842, 5.367703, 3.592875], [7.144721, 3.589323, 7.149355], [7.144442, 5.367703, 8.933476], [8.923589, 3.609844, 8.928223], [8.928842, 5.367703, 7.149075], [7.100868, 7.102229, 0.005775], [7.1242, 8.924951, 1.813728], [8.923589, 7.125562, 1.813728], [8.813369, 8.814731, 0.005775], [7.144721, 7.146083, 3.592595], [7.144442, 8.930204, 5.370975], [8.928842, 7.145803, 5.370975], [8.923589, 8.924951, 3.613116], [7.144721, 7.146083, 7.149355], [7.1242, 8.924951, 8.928223], [8.923589, 7.125562, 8.928223], [8.923589, 8.924951, 7.128834]]}, "relaxed_by_dft_angstrom": {"symbols": ["La", "Cu", "Cu", "Cu", "Cu", "Cu", "Cu", "Cu", "Cu", "Cu", "Cu", "Cu", "Cu", "Cu", "Cu", "Cu", "Cu", "Cu", "Cu", "Cu", "Cu", "Cu", "Cu", "Cu", "Cu", "Cu", "Cu", "Cu", "Cu", "Cu", "Cu", "Cu", "Cu", "Cu", "Cu", "Cu", "Cu", "Cu", "Cu", "Cu", "Cu", "Cu", "Cu", "Cu", "Cu", "Cu", "Cu", "Cu", "Cu", "Cu", "Cu", "Cu", "Cu", "Cu", "Cu", "Cu", "Cu", "Cu", "Cu", "Cu", "Cu", "Cu", "Cu", "Cu", "Cu", "Cu", "Cu", "Cu", "Cu", "Cu", "Cu", "Cu", "Cu", "Cu", "Cu", "Cu", "Cu", "Cu", "Cu", "Cu", "Cu", "Cu", "Cu", "Cu", "Cu", "Cu", "Cu", "Cu", "Cu", "Cu", "Cu", "Cu", "Cu", "Cu", "Cu", "Cu", "Cu", "Cu", "Cu", "Cu", "Cu", "Cu", "Cu", "Cu", "Cu", "Cu", "Cu", "Cu"], "cell": [[10.7304, 0.0, 0.0], [0.0, 10.7304, 0.0], [0.0, 0.0, 10.7304]], "positions": [[0.001141, 0.002503, 0.005775], [0.001141, 1.929326, 1.932598], [1.927964, 0.002503, 1.932598], [1.927964, 1.929326, 0.005775], [0.001141, 0.002503, 3.573014], [0.001141, 1.790724, 5.370975], [1.789362, 0.002503, 5.370975], [1.81073, 1.812092, 3.615026], [0.001141, 0.002503, 7.168936], [0.001141, 1.929326, 8.809353], [1.927964, 0.002503, 8.809353], [1.81073, 1.812092, 7.126924], [0.001141, 3.569742, 0.005775], [0.001141, 5.367703, 1.793996], [1.81073, 3.611754, 1.815364], [1.789362, 5.367703, 0.005775], [0.001141, 3.63535, 3.638622], [0.001141, 5.367703, 5.370975], [1.804681, 3.591236, 5.370975], [1.804681, 5.367703, 3.594508], [0.001141, 3.63535, 7.103329], [0.001141, 5.367703, 8.947954], [1.81073, 3.611754, 8.926586], [1.804681, 5.367703, 7.147442], [0.001141, 7.165664, 0.005775], [0.001141, 8.806081, 1.932598], [1.81073, 7.123652, 1.815364], [1.927964, 8.806081, 0.005775], [0.001141, 7.100057, 3.638622], [0.001141, 8.944682, 5.370975], [1.804681, 7.14417, 5.370975], [1.81073, 8.923314, 3.615026], [0.001141, 7.100057, 7.103329], [0.001141, 8.806081, 8.809353], [1.81073, 7.123652, 8.926586], [1.81073, 8.923314, 7.126924], [3.568381, 0.002503, 0.005775], [3.610392, 1.812092, 1.815364], [5.366341, 0.002503, 1.793996], [5.366341, 1.790724, 0.005775], [3.633988, 0.002503, 3.638622], [3.589875, 1.806042, 5.370975], [5.366341, 0.002503, 5.370975], [5.366341, 1.806042, 3.594508], [3.633988, 0.002503, 7.103329], [3.610392, 1.812092, 8.926586], [5.366341, 0.002503, 8.947954], [5.366341, 1.806042, 7.147442], [3.633988, 3.63535, 0.005775], [3.589875, 5.367703, 1.809314], [5.366341, 3.591236, 1.809314], [5.366341, 5.367703, 0.005775], [3.588892, 3.590254, 3.593526], [3.588456, 5.367703, 5.370975], [5.366341, 3.589818, 5.370975], [5.366341, 5.367703, 3.59309], [3.588892, 3.590254, 7.148424], [3.589875, 5.367703, 8.932636], [5.366341, 3.591236, 8.932636], [5.366341, 5.367703, 7.14886], [3.633988, 7.100057, 0.005775], [3.610392, 8.923314, 1.815364], [5.366341, 7.14417, 1.809314], [5.366341, 8.944682, 0.005775], [3.588892, 7.145152, 3.593526], [3.589875, 8.929364, 5.370975], [5.366341, 7.145588, 5.370975], [5.366341, 8.929364, 3.594508], [3.588892, 7.145152, 7.148424], [3.610392, 8.923314, 8.926586], [5.366341, 7.14417, 8.932636], [5.366341, 8.929364, 7.147442], [7.164302, 0.002503, 0.005775], [7.12229, 1.812092, 1.815364], [8.804719, 0.002503, 1.932598], [8.804719, 1.929326, 0.005775], [7.098695, 0.002503, 3.638622], [7.142808, 1.806042, 5.370975], [8.943321, 0.002503, 5.370975], [8.921952, 1.812092, 3.615026], [7.098695, 0.002503, 7.103329], [7.12229, 1.812092, 8.926586], [8.804719, 0.002503, 8.809353], [8.921952, 1.812092, 7.126924], [7.098695, 3.63535, 0.005775], [7.142808, 5.367703, 1.809314], [8.921952, 3.611754, 1.815364], [8.943321, 5.367703, 0.005775], [7.14379, 3.590254, 3.593526], [7.144226, 5.367703, 5.370975], [8.928002, 3.591236, 5.370975], [8.928002, 5.367703, 3.594508], [7.14379, 3.590254, 7.148424], [7.142808, 5.367703, 8.932636], [8.921952, 3.611754, 8.926586], [8.928002, 5.367703, 7.147442], [7.098695, 7.100057, 0.005775], [7.12229, 8.923314, 1.815364], [8.921952, 7.123652, 1.815364], [8.804719, 8.806081, 0.005775], [7.14379, 7.145152, 3.593526], [7.142808, 8.929364, 5.370975], [8.928002, 7.14417, 5.370975], [8.921952, 8.923314, 3.615026], [7.14379, 7.145152, 7.148424], [7.12229, 8.923314, 8.926586], [8.921952, 7.123652, 8.926586], [8.921952, 8.923314, 7.126924]]}}, {"cell": "close-packed stack, pure, with no fault", "dft_version": "0.2.0", "k_mesh": [17, 17, 6], "energy_eV": -159149.63501118048, "stress_GPa": [[0.0188, -0.0, 0.0], [-0.0, 0.0188, -0.0], [0.0, -0.0, -0.026]], "total_site_moment_bohr_magnetons": 0.0, "start_made_by": "the ideal lattice", "start_angstrom": {"symbols": ["Cu", "Cu", "Cu", "Cu", "Cu", "Cu", "Cu", "Cu", "Cu", "Cu", "Cu", "Cu", "Cu", "Cu", "Cu", "Cu", "Cu", "Cu", "Cu", "Cu", "Cu", "Cu", "Cu", "Cu"], "cell": [[5.058642, -0.0, 0.0], [2.529321, 4.380912, 0.0], [0.0, -0.0, 12.391091]], "positions": [[0.0, 0.0, 0.0], [1.26466, 2.190456, 0.0], [2.529321, -0.0, 0.0], [3.793981, 2.190456, 0.0], [1.26466, 0.730152, 2.065182], [2.529321, 2.920608, 2.065182], [3.793981, 0.730152, 2.065182], [5.058642, 2.920608, 2.065182], [2.529321, 1.460304, 4.130364], [3.793981, 3.65076, 4.130364], [5.058642, 1.460304, 4.130364], [6.323302, 3.65076, 4.130364], [3.793981, 2.190456, 6.195546], [2.529321, -0.0, 6.195546], [1.26466, 2.190456, 6.195546], [0.0, -0.0, 6.195546], [5.058642, 2.920608, 8.260728], [3.793981, 0.730152, 8.260728], [2.529321, 2.920608, 8.260728], [1.26466, 0.730152, 8.260728], [6.323302, 3.65076, 10.32591], [5.058642, 1.460304, 10.32591], [3.793981, 3.65076, 10.32591], [2.529321, 1.460304, 10.32591]]}, "relaxed_by_dft_angstrom": {"symbols": ["Cu", "Cu", "Cu", "Cu", "Cu", "Cu", "Cu", "Cu", "Cu", "Cu", "Cu", "Cu", "Cu", "Cu", "Cu", "Cu", "Cu", "Cu", "Cu", "Cu", "Cu", "Cu", "Cu", "Cu"], "cell": [[5.058642, 0.0, 0.0], [2.529321, 4.380912, 0.0], [0.0, 0.0, 12.391091]], "positions": [[-0.0, -0.0, 0.0], [1.26466, 2.190456, 0.0], [2.529321, -0.0, 0.0], [3.793981, 2.190456, 0.0], [1.26466, 0.730152, 2.065182], [2.529321, 2.920608, 2.065182], [3.793981, 0.730152, 2.065182], [5.058642, 2.920608, 2.065182], [2.529321, 1.460304, 4.130364], [3.793981, 3.65076, 4.130364], [5.058642, 1.460304, 4.130364], [6.323302, 3.65076, 4.130364], [3.793981, 2.190456, 6.195546], [2.529321, -0.0, 6.195546], [1.26466, 2.190456, 6.195546], [-0.0, -0.0, 6.195546], [5.058642, 2.920608, 8.260728], [3.793981, 0.730152, 8.260728], [2.529321, 2.920608, 8.260728], [1.26466, 0.730152, 8.260728], [6.323302, 3.65076, 10.32591], [5.058642, 1.460304, 10.32591], [3.793981, 3.65076, 10.32591], [2.529321, 1.460304, 10.32591]]}}, {"cell": "close-packed stack, pure, with a fault", "dft_version": "0.2.0", "k_mesh": [17, 17, 6], "energy_eV": -159149.56436518327, "stress_GPa": [[0.0863, -0.001, 0.0045], [-0.001, 0.0851, -0.0026], [0.0045, -0.0026, -0.3107]], "total_site_moment_bohr_magnetons": 0.0, "start_made_by": "the ideal lattice", "start_angstrom": {"symbols": ["Cu", "Cu", "Cu", "Cu", "Cu", "Cu", "Cu", "Cu", "Cu", "Cu", "Cu", "Cu", "Cu", "Cu", "Cu", "Cu", "Cu", "Cu", "Cu", "Cu", "Cu", "Cu", "Cu", "Cu"], "cell": [[5.058642, -0.0, 0.0], [2.529321, 4.380912, 0.0], [-1.26466, 0.730152, 12.391091]], "positions": [[0.0, 0.0, 0.0], [1.26466, 2.190456, 0.0], [2.529321, -0.0, 0.0], [3.793981, 2.190456, 0.0], [1.26466, 0.730152, 2.065182], [2.529321, 2.920608, 2.065182], [3.793981, 0.730152, 2.065182], [5.058642, 2.920608, 2.065182], [2.529321, 1.460304, 4.130364], [3.793981, 3.65076, 4.130364], [5.058642, 1.460304, 4.130364], [6.323302, 3.65076, 4.130364], [3.793981, 2.190456, 6.195546], [5.058642, 4.380912, 6.195546], [1.26466, 2.190456, 6.195546], [2.529321, 4.380912, 6.195546], [5.058642, 2.920608, 8.260728], [3.793981, 0.730152, 8.260728], [2.529321, 2.920608, 8.260728], [1.26466, 0.730152, 8.260728], [1.26466, 3.65076, 10.32591], [0.0, 1.460304, 10.32591], [3.793981, 3.65076, 10.32591], [2.529321, 1.460304, 10.32591]]}, "relaxed_by_dft_angstrom": {"symbols": ["Cu", "Cu", "Cu", "Cu", "Cu", "Cu", "Cu", "Cu", "Cu", "Cu", "Cu", "Cu", "Cu", "Cu", "Cu", "Cu", "Cu", "Cu", "Cu", "Cu", "Cu", "Cu", "Cu", "Cu"], "cell": [[5.058642, 0.0, 0.0], [2.529321, 4.380912, 0.0], [-1.26466, 0.730152, 12.391091]], "positions": [[2.9e-05, -1.7e-05, 0.003569], [1.264689, 2.190439, 0.003569], [2.52935, -1.7e-05, 0.003569], [3.79401, 2.190439, 0.003569], [1.264682, 0.730139, 2.069665], [2.529342, 2.920595, 2.069665], [3.794003, 0.730139, 2.069665], [5.058663, 2.920595, 2.069665], [2.52933, 1.460299, 4.131481], [3.793991, 3.650755, 4.131481], [5.058651, 1.460299, 4.131481], [6.323312, 3.650755, 4.131481], [3.793972, 2.190461, 6.194429], [5.058632, 4.380917, 6.194429], [1.264651, 2.190461, 6.194429], [2.529311, 4.380917, 6.194429], [5.05862, 2.920621, 8.256245], [3.79396, 0.730165, 8.256245], [2.529299, 2.920621, 8.256245], [1.264639, 0.730165, 8.256245], [1.264631, 3.650777, 10.322341], [-2.9e-05, 1.460321, 10.322341], [3.793952, 3.650777, 10.322341], [2.529292, 1.460321, 10.322341]]}}, {"cell": "close-packed stack, one La, with no fault", "k_mesh": [17, 17, 6], "energy_eV": -158780.61426342395, "stress_GPa": [[0.1469, -0.0, 0.0], [-0.0, 0.1469, -0.0], [0.0, -0.0, -0.2688]], "total_site_moment_bohr_magnetons": 0.0, "start_made_by": "the ideal lattice", "start_angstrom": {"symbols": ["La", "Cu", "Cu", "Cu", "Cu", "Cu", "Cu", "Cu", "Cu", "Cu", "Cu", "Cu", "Cu", "Cu", "Cu", "Cu", "Cu", "Cu", "Cu", "Cu", "Cu", "Cu", "Cu", "Cu"], "cell": [[5.192992, 0.0, 0.0], [2.596496, 4.497263, 0.0], [0.0, 0.0, 12.720181]], "positions": [[0.0, 0.0, 0.0], [1.298248, 2.248632, 0.0], [2.596496, 0.0, 0.0], [3.894744, 2.248632, 0.0], [1.298248, 0.749544, 2.12003], [2.596496, 2.998175, 2.12003], [3.894744, 0.749544, 2.12003], [5.192992, 2.998175, 2.12003], [2.596496, 1.499088, 4.24006], [3.894744, 3.747719, 4.24006], [5.192992, 1.499088, 4.24006], [6.49124, 3.747719, 4.24006], [3.894744, 2.248632, 6.360091], [2.596496, 0.0, 6.360091], [1.298248, 2.248632, 6.360091], [-0.0, 0.0, 6.360091], [5.192992, 2.998175, 8.480121], [3.894744, 0.749544, 8.480121], [2.596496, 2.998175, 8.480121], [1.298248, 0.749544, 8.480121], [6.49124, 3.747719, 10.600151], [5.192992, 1.499088, 10.600151], [3.894744, 3.747719, 10.600151], [2.596496, 1.499088, 10.600151]]}, "relaxed_by_dft_angstrom": {"symbols": ["La", "Cu", "Cu", "Cu", "Cu", "Cu", "Cu", "Cu", "Cu", "Cu", "Cu", "Cu", "Cu", "Cu", "Cu", "Cu", "Cu", "Cu", "Cu", "Cu", "Cu", "Cu", "Cu", "Cu"], "cell": [[5.192992, 0.0, 0.0], [2.596496, 4.497263, 0.0], [0.0, 0.0, 12.720181]], "positions": [[0.0, 0.0, 0.0], [1.298248, 2.248632, 0.0], [2.596496, 0.0, 0.0], [3.894744, 2.248632, 0.0], [1.352784, 0.78103, 2.356848], [2.596496, 2.935203, 2.356848], [3.840208, 0.78103, 2.356848], [5.192992, 2.998175, 2.11648], [2.596496, 1.499088, 4.403457], [3.911147, 3.738249, 4.308752], [5.192992, 1.518028, 4.308752], [6.474837, 3.738249, 4.308752], [3.894744, 2.248632, 6.360091], [2.596496, 0.0, 6.360091], [1.298248, 2.248632, 6.360091], [0.0, 0.0, 6.360091], [5.192992, 2.998175, 8.316724], [3.878341, 0.759014, 8.41143], [2.596496, 2.979235, 8.41143], [1.314651, 0.759014, 8.41143], [6.436704, 3.716233, 10.363333], [5.192992, 1.562061, 10.363333], [3.94928, 3.716233, 10.363333], [2.596496, 1.499088, 10.603701]]}}, {"cell": "close-packed stack, one La in layer 1 from a fault", "k_mesh": [17, 17, 6], "energy_eV": -158780.63925023135, "stress_GPa": [[-0.054, 0.028, -0.0458], [0.028, -0.0216, 0.0264], [-0.0458, 0.0264, 0.2844]], "total_site_moment_bohr_magnetons": 0.0, "start_made_by": "the ideal lattice", "start_angstrom": {"symbols": ["La", "Cu", "Cu", "Cu", "Cu", "Cu", "Cu", "Cu", "Cu", "Cu", "Cu", "Cu", "Cu", "Cu", "Cu", "Cu", "Cu", "Cu", "Cu", "Cu", "Cu", "Cu", "Cu", "Cu"], "cell": [[5.192992, 0.0, 0.0], [2.596496, 4.497263, 0.0], [-1.298248, 0.749544, 12.720181]], "positions": [[0.0, 0.0, 0.0], [1.298248, 2.248632, 0.0], [2.596496, 0.0, 0.0], [3.894744, 2.248632, 0.0], [1.298248, 0.749544, 2.12003], [2.596496, 2.998175, 2.12003], [3.894744, 0.749544, 2.12003], [5.192992, 2.998175, 2.12003], [2.596496, 1.499088, 4.24006], [3.894744, 3.747719, 4.24006], [5.192992, 1.499088, 4.24006], [6.49124, 3.747719, 4.24006], [3.894744, 2.248632, 6.360091], [5.192992, 4.497263, 6.360091], [1.298248, 2.248632, 6.360091], [2.596496, 4.497263, 6.360091], [5.192992, 2.998175, 8.480121], [3.894744, 0.749544, 8.480121], [2.596496, 2.998175, 8.480121], [1.298248, 0.749544, 8.480121], [1.298248, 3.747719, 10.600151], [0.0, 1.499088, 10.600151], [3.894744, 3.747719, 10.600151], [2.596496, 1.499088, 10.600151]]}, "relaxed_by_dft_angstrom": {"symbols": ["La", "Cu", "Cu", "Cu", "Cu", "Cu", "Cu", "Cu", "Cu", "Cu", "Cu", "Cu", "Cu", "Cu", "Cu", "Cu", "Cu", "Cu", "Cu", "Cu", "Cu", "Cu", "Cu", "Cu"], "cell": [[5.192992, 0.0, 0.0], [2.596496, 4.497263, 0.0], [-1.298248, 0.749544, 12.720181]], "positions": [[-0.018647, 0.010766, -0.002674], [1.325144, 2.233103, -0.024423], [2.583134, 0.023763, 0.014768], [3.867484, 2.248321, 0.014768], [1.366014, 0.775856, 2.348176], [2.607592, 2.926332, 2.348176], [3.847334, 0.776916, 2.369014], [5.205116, 2.991176, 2.104851], [2.596273, 1.499216, 4.41889], [3.916895, 3.73493, 4.303542], [5.203779, 1.518418, 4.30122], [6.479893, 3.728712, 4.30122], [3.910068, 2.250406, 6.363856], [5.199117, 4.483105, 6.363856], [1.286085, 2.255654, 6.379474], [2.592008, 4.499854, 6.336189], [5.165423, 3.014093, 8.392762], [3.890564, 0.751957, 8.411877], [2.615098, 3.013846, 8.37312], [1.293978, 0.725599, 8.37312], [1.297875, 3.685849, 10.37155], [0.053394, 1.530346, 10.37155], [3.888381, 3.751393, 10.59472], [2.529887, 1.537545, 10.372208]]}}, {"cell": "close-packed stack, one La in layer 2 from a fault", "k_mesh": [17, 17, 6], "energy_eV": -158780.62013988206, "stress_GPa": [[0.0947, 0.0022, -0.1557], [0.0022, 0.0973, 0.0899], [-0.1557, 0.0899, -2.271]], "total_site_moment_bohr_magnetons": 0.0, "start_made_by": "the ideal lattice", "start_angstrom": {"symbols": ["Cu", "Cu", "Cu", "Cu", "La", "Cu", "Cu", "Cu", "Cu", "Cu", "Cu", "Cu", "Cu", "Cu", "Cu", "Cu", "Cu", "Cu", "Cu", "Cu", "Cu", "Cu", "Cu", "Cu"], "cell": [[5.192992, 0.0, 0.0], [2.596496, 4.497263, 0.0], [-1.298248, 0.749544, 12.720181]], "positions": [[0.0, 0.0, 0.0], [1.298248, 2.248632, 0.0], [2.596496, 0.0, 0.0], [3.894744, 2.248632, 0.0], [1.298248, 0.749544, 2.12003], [2.596496, 2.998175, 2.12003], [3.894744, 0.749544, 2.12003], [5.192992, 2.998175, 2.12003], [2.596496, 1.499088, 4.24006], [3.894744, 3.747719, 4.24006], [5.192992, 1.499088, 4.24006], [6.49124, 3.747719, 4.24006], [3.894744, 2.248632, 6.360091], [5.192992, 4.497263, 6.360091], [1.298248, 2.248632, 6.360091], [2.596496, 4.497263, 6.360091], [5.192992, 2.998175, 8.480121], [3.894744, 0.749544, 8.480121], [2.596496, 2.998175, 8.480121], [1.298248, 0.749544, 8.480121], [1.298248, 3.747719, 10.600151], [0.0, 1.499088, 10.600151], [3.894744, 3.747719, 10.600151], [2.596496, 1.499088, 10.600151]]}, "relaxed_by_dft_angstrom": {"symbols": ["Cu", "Cu", "Cu", "Cu", "La", "Cu", "Cu", "Cu", "Cu", "Cu", "Cu", "Cu", "Cu", "Cu", "Cu", "Cu", "Cu", "Cu", "Cu", "Cu", "Cu", "Cu", "Cu", "Cu"], "cell": [[5.192992, 0.0, 0.0], [2.596496, 4.497263, 0.0], [-1.298248, 0.749544, 12.720181]], "positions": [[-0.112486, -0.024265, -0.290349], [1.263019, 2.35818, -0.290349], [2.640352, -0.025321, -0.353117], [3.873847, 2.260697, 0.079564], [1.345226, 0.722421, 1.879663], [2.60477, 2.993398, 2.345713], [3.931783, 0.750657, 2.333735], [5.210548, 2.965542, 2.333735], [2.636188, 1.504298, 4.457906], [3.910077, 3.71074, 4.457906], [5.186334, 1.502932, 4.456436], [6.498158, 3.743725, 4.349231], [3.902882, 2.243933, 6.490602], [5.205454, 4.490068, 6.441366], [1.302243, 2.257583, 6.423675], [2.590742, 4.489328, 6.423675], [5.20016, 3.00033, 8.464761], [3.896462, 0.742259, 8.464761], [2.584398, 3.00516, 8.433786], [1.287667, 0.755653, 8.446303], [1.324885, 3.732341, 10.477489], [-0.0224, 1.512021, 10.489805], [3.852641, 3.732135, 10.442758], [2.588941, 1.543343, 10.442758]]}}, {"cell": "close-packed stack, one La in layer 3 from a fault", "k_mesh": [17, 17, 6], "energy_eV": -158780.55711708206, "stress_GPa": [[0.0405, 0.0186, 0.0137], [0.0186, 0.062, -0.0079], [0.0137, -0.0079, -0.1172]], "total_site_moment_bohr_magnetons": 0.0, "start_made_by": "the ideal lattice", "start_angstrom": {"symbols": ["Cu", "Cu", "Cu", "Cu", "Cu", "Cu", "Cu", "Cu", "La", "Cu", "Cu", "Cu", "Cu", "Cu", "Cu", "Cu", "Cu", "Cu", "Cu", "Cu", "Cu", "Cu", "Cu", "Cu"], "cell": [[5.192992, 0.0, 0.0], [2.596496, 4.497263, 0.0], [-1.298248, 0.749544, 12.720181]], "positions": [[0.0, 0.0, 0.0], [1.298248, 2.248632, 0.0], [2.596496, 0.0, 0.0], [3.894744, 2.248632, 0.0], [1.298248, 0.749544, 2.12003], [2.596496, 2.998175, 2.12003], [3.894744, 0.749544, 2.12003], [5.192992, 2.998175, 2.12003], [2.596496, 1.499088, 4.24006], [3.894744, 3.747719, 4.24006], [5.192992, 1.499088, 4.24006], [6.49124, 3.747719, 4.24006], [3.894744, 2.248632, 6.360091], [5.192992, 4.497263, 6.360091], [1.298248, 2.248632, 6.360091], [2.596496, 4.497263, 6.360091], [5.192992, 2.998175, 8.480121], [3.894744, 0.749544, 8.480121], [2.596496, 2.998175, 8.480121], [1.298248, 0.749544, 8.480121], [1.298248, 3.747719, 10.600151], [0.0, 1.499088, 10.600151], [3.894744, 3.747719, 10.600151], [2.596496, 1.499088, 10.600151]]}, "relaxed_by_dft_angstrom": {"symbols": ["Cu", "Cu", "Cu", "Cu", "Cu", "Cu", "Cu", "Cu", "La", "Cu", "Cu", "Cu", "Cu", "Cu", "Cu", "Cu", "Cu", "Cu", "Cu", "Cu", "Cu", "Cu", "Cu", "Cu"], "cell": [[5.192992, 0.0, 0.0], [2.596496, 4.497263, 0.0], [-1.298248, 0.749544, 12.720181]], "positions": [[-0.004461, 0.002575, -0.169061], [1.284521, 2.256557, -0.066292], [2.595399, -0.015108, -0.058719], [3.90728, 2.257135, -0.058719], [1.235203, 0.719159, 1.890948], [2.591288, 3.067966, 1.890948], [3.947858, 0.718879, 1.888122], [5.191137, 2.999246, 2.128319], [2.591525, 1.501958, 4.231321], [3.894003, 3.748147, 4.244516], [5.189084, 1.499293, 4.248822], [6.489108, 3.751001, 4.248822], [3.954947, 2.276062, 6.588225], [5.199338, 4.431411, 6.588225], [1.24757, 2.277891, 6.596373], [2.599104, 4.495757, 6.360776], [5.190424, 2.999658, 8.644044], [3.911059, 0.740125, 8.548388], [2.601921, 3.017377, 8.536726], [1.284331, 0.735245, 8.536726], [1.313199, 3.735845, 10.597239], [0.017759, 1.492077, 10.597239], [3.885583, 3.753008, 10.612479], [2.584706, 1.505895, 10.576344]]}}], "run_times": ["r²SCAN equation of state in the DFT code (1 atoms): 16 s on 16 vCPUs (Intel Xeon).", "vibrations with the learned potential PET-OMat (108 atoms): 66 s on 16 vCPUs (Intel Xeon).", "search for sites, and vibrations, with the learned potential PET-OMat (108 atoms): 111 s on 16 vCPUs (AMD EPYC).", "r²SCAN relaxation, 4 runs (24 to 108 atoms): 39 to 612 s each on 16 vCPUs (AMD EPYC, Intel Xeon).", "r²SCAN relaxation, 4 runs (24 atoms): 69 to 2,773 s each on 60 vCPUs (AMD EPYC).", "search for states of lower symmetry with the learned potential PET-OMat (24 atoms): 23 s on 16 vCPUs (AMD EPYC)."]}